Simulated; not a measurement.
{"formula": "Hf2VZn", "space_group": "P4/mmm", "property": "magnetocrystalline anisotropy and orbital moments", "method": {"name": "r²SCAN with spin–orbit coupling, in the projected form, by second variation, summed by tetrahedra", "program": "dft", "known_error": "On 20 ferromagnetic metals in our tests, given their measured structures and orders, it had the measured easy direction for 16 and the anisotropy constant within a factor of two for 10, but another order can reverse its sign. r²SCAN has no unique form for spins that can tilt. On 60 random magnets with small cells, in the DFT code but with smearing, older PAW data and coarser k-meshes, the spin–orbit part in its multicollinear form, which we trust less, differed from the projected form's by a median of 21%, and had the other sign for 6. In the projected form, second variation came within 10% of self-consistent runs for 56 of the 58 of those that had both."}, "notes": ["In the calculated order, spins are opposed in all of the V–V pairs at 3.31 Å and in none at 4.68 Å. The real crystal's pattern can be another.", "With so heavy an element, second variation can be a third off a self-consistent result.", "The anisotropy is for 0 K, and includes the dipolar energy. We haven't tested the orbital moments against measurements.", "The remaining notes are on the crystal's structure and ground state.", "r²SCAN can give a metal moments that are too large, or that the real one lacks, and can choose the wrong order."], "structure": {"cell": {"a": 3.309, "c": 6.686}, "sites": [["Hf", "2g", 0, 0, 0.2519], ["V", "1c", 0.5, 0.5, 0], ["Zn", "1d", 0.5, 0.5, 0.5]], "relaxed_in": "r²SCAN", "starting_structure": "a calculated one from the Alexandria database"}, "values": {"anisotropy_constant_MJ_per_m3": 5.36, "anisotropy_energy_meV_per_magnetic_atom": 2.5, "easy_axis": "c", "direction_is_clear_of_the_k_point_error": true, "orbital_moments_μB": {"spins along c": {"V": -0.143}, "spins along a": {"V": -0.111}}}, "ground_state": {"method": "r²SCAN", "program": "dft", "energy_above_hull_meV_per_atom": 0, "magnetic_order": "antiferromagnetic"}, "notes_on_the_results": {"notes": ["Spin–orbit coupling is added to the collinear state by second variation. In r²SCAN the spin moments within atomic spheres are V ±2.26, Zn ±0.05 μB.", "The easy axis is c. Spins at right angles to it, along a, cost 2.45 meV per magnetic atom more, so K = 5.36 MJ/m³, to within about 0.10 from the k-points and how they are summed.", "In meV per magnetic atom, the energy along a less that along c is made of +2.40 from spin–orbit coupling in second variation with smearing, +0.03 from removing the smearing and +0.02 from the dipolar fields between the atoms (without a sample's shape). Half the change in each element's spin–orbit energy is Hf +2.07, V −0.01, Zn +0.09. That splits what two elements cause together equally between them, and would add up to the first part if second order were exact.", "Orbital moments are means over a site's atoms, projected on orthogonalised (Löwdin) atomic orbitals, in second variation, and positive where parallel to the atom's spin.", "The dipolar part is summed over the spin density of the run without spin–orbit coupling. It leaves out each atom's field on itself, taking an atom to be all the points that lie nearest to it.", "In its projected form, r²SCAN sees the spin density only along the direction that is being tested, so a tilt of the spins away from that direction has no exchange field.", "The finest k-mesh has 2,048 points. The directions' energies are summed on it by tetrahedra, which have no smearing but converge more slowly with the k-mesh. The density, the spin and orbital moments and the elements' shares have a Gaussian smearing of 0.1 eV. The PAW data and the cutoff, of 429 eV, are the defaults of the DFT code."]}, "run_times": {"this_property": ["r²SCAN single point (8 atoms, 256 k-points, spin-polarised): 18 s on 4 vCPUs (Intel Xeon).", "NumPy and SciPy, dipolar sum over the spin density: 4 s on 4 vCPUs (Intel Xeon).", "r²SCAN single point with force-theorem magnetic anisotropy, continued from the converged state (8 atoms, 256 k-points, 2,048-point k-mesh for the non-self-consistent bands, spin-polarised): 2.7 min on 4 vCPUs (Intel Xeon).", "Together these used 12 vCPU-minutes."]}}